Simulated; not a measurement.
{"formula": "CsK2(O2)3", "space_group": "P6/mmm", "property": "Bader charges", "method": {"name": "r²SCAN, with Bader's analysis of the density", "program": "our DFT code", "known_error": "In our tests on over 100 crystals, our DFT code's and VASP's mean charges of an element differed by 0.01 e in the median, and by about 0.3 e at most, in perchlorates, where our DFT code's match a calculation with all the electrons."}, "notes": ["A Bader charge is not an oxidation state: in a salt it's usually smaller, and in an alloy it also counts how the atoms share the space.", "Our own script averages the atoms' charges, and gives any maximum of the density on a bond between two like atoms of a non-metal or metalloid to those atoms.", "The remaining notes are on the crystal's structure and ground state.", "A non-collinear magnetic order, of which none was calculated, may be lower.", "Where the moments lie on non-metals, the gap in r²SCAN can be far narrower than a hybrid functional's.", "r²SCAN can choose the wrong magnetic order, or give one to a crystal that really has none."], "caution": "The crystal's structure or ground state is in some doubt; see the notes after the results.", "values": {"mean_charges_e": {"Cs": 0.9, "K": 0.88, "O": -0.44}, "mean_basin_volumes_Å3": {"Cs": 36.8, "K": 19.6, "O": 15.9}}, "structure": {"cell": {"a": 7.195, "c": 3.828}, "sites": [["Cs", "1a", 0, 0, 0], ["K", "2d", "1/3", "2/3", 0.5], ["O", "6j", 0.4075, 0, 0]], "relaxed_in": "r²SCAN", "starting_structure": "a calculated one from the Alexandria database"}, "ground_state": {"method": "r²SCAN", "program": "our DFT code", "energy_above_hull_meV_per_atom": 49, "magnetic_order": "antiferromagnetic"}, "notes_on_the_results": {"notes": ["The remaining notes are on the crystal's structure and ground state.", "In its magnetic order, a distortion strains the crystal by up to 0.3% and shifts atoms by up to 0.03 Å, which is averaged out in the structure that is given."]}, "run_times": {"this_property": ["Our DFT code, r²SCAN single point with Bader charges (18 atoms, 8×8×8 k-mesh, spin-polarised): 66 s on 16 vCPUs (Intel Xeon)."]}}